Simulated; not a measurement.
{"formula": "ZrO2", "space_group": "P4_2/nmc", "property": "a dopant's or impurity's charge states, levels and formation energy", "of": {"defect": "Nb on Zr's site"}, "series": ["Guests on Zr's site in ZrO2 (P4_2/nmc)", "Nb on Zr's site in different crystals"], "results": {"r²SCAN": {"method": {"name": "r²SCAN supercell at one k-point, searched from several starting structures in PBEsol, corrected for its size, and set against HSE06's band edges, with the energies of the states that are stable or nearly so from a larger supercell of 144 atoms", "program": "VASP 6.6.1 for the supercells and the alignment of the band edges, and our DFT code for the host's permittivities, gap in HSE06 and competing phases, with our own scripts for the search, the relaxations and the size correction", "known_error": "As it's run here, against 33 measured levels of 4d and 5d metals on a site (21 in Si or Ge), this method was 0.18 eV off on average, or 14% of the gap (35% at worst), and mostly too high, where guessing mid-gap is 26% off. Any that it didn't find in the gap (5) count as at its edge. That passed our mark. As it's run here, 16 levels of single donors were 0.12 eV from measured ones on average, or 39% of their mean depth. It gave no value for 4 more, which may be the harder ones. The tests of the method as it's run here weren't blind: the calculation, and our rules for which values count, were refined after results on those cases had been seen, though nothing was fitted to them. With earlier builds and no larger supercell, a blind test missed our pass mark on 20 donors, whose depths were 0.15 eV from measured ones on average (75% of the mean depth). Formation energies were checked only for 8 interstitial 3d metals in Si, and were 0.43 eV (16%) from measured ones on average, and mostly too low.", "formation_energies": "They are VASP's, all lowered by 0.01 eV, which is our DFT code's difference from it on single points at a charge of +1, each with its own elements. That is because VASP's PAW files here are lighter."}, "values": {"host_band_gap_in_HSE06_eV": 5.71, "stable_charges": null, "transition_levels": [{"charges": "+1/0", "above_valence_band_eV": 4.24, "below_conduction_band_eV": 1.47}, {"charges": "0/-1", "above_valence_band_eV": 4.65, "below_conduction_band_eV": 1.05}, {"charges": "-1/-3", "above_valence_band_eV": null, "below_conduction_band_eV": null}], "formation_energy_with_fermi_level_at_valence_band_top_eV": {"+1": -3.68, "0": 0.56, "-1": 5.21, "-2": 10.9, "-3": null}, "formation_energy_with_fermi_level_in_mid_gap_eV": -0.83, "growth_for_these_energies": {"favours_the_defect": "most", "chemical_potentials_from_elements_at_0_K_eV": {"Nb": -0.85, "Zr": -3.63}, "in_equilibrium_with": ["solid NbO₂ from the Materials Project"]}, "unpaired_electrons": {"+1": 0, "0": 1, "-1": 2, "-3": 0}, "capture_of_a_carrier": {"charge_before": 0, "captures": "hole", "zero_phonon_line_eV": 4.24, "relaxation_energy_eV": 0.96, "mean_phonon_energy_meV": 70, "huang_rhys_factor": 13.8, "classical_barrier_to_nonradiative_capture_eV": 2.8, "emission_peak_if_radiative_eV": 3.28, "emission_width_at_300_K_eV": 0.65}}, "bader_charges": {"method": "Bader's partition of r²SCAN's density in our DFT code, on VASP's structures and spins, in units of e. They are usually much smaller than formal charges.", "by_the_cell's_charge": {"+1": {"guest": 2.87, "atom_that_it_replaces": 2.7, "nearest_neighbours": [{"element": "O", "count": 4, "mean_charge": -1.26, "in_the_perfect_crystal": -1.35}]}, "0": {"guest": 2.5, "atom_that_it_replaces": 2.7, "nearest_neighbours": [{"element": "O", "count": 8, "mean_charge": -1.32, "in_the_perfect_crystal": -1.35}]}, "−1": {"guest": 2.07, "atom_that_it_replaces": 2.7, "nearest_neighbours": [{"element": "O", "count": 8, "mean_charge": -1.35, "in_the_perfect_crystal": -1.35}]}, "−3": {"guest": 1.62, "atom_that_it_replaces": 2.7, "nearest_neighbours": [{"element": "O", "count": 7, "mean_charge": -1.36, "in_the_perfect_crystal": -1.35}]}}}, "second_code": {"method": "Our DFT code repeated the stable states in r²SCAN as single points on VASP's structures and spins, with its own PAW files and its own energies of the elements. It then searched each for a lower electronic state, with the spin free and the atoms held. The structures, the band edges, any change in a larger supercell and any hydrogen-like estimate are taken from the first calculation, so those aren't checked.", "levels_above_valence_band": {"(+1/0)": {"VASP_eV": 4.24, "dft_eV": 4.25, "difference_as_percent_of_the_gap": 0.1}, "(0/−1)": {"VASP_eV": 4.65, "dft_eV": 4.65, "difference_as_percent_of_the_gap": -0.1}}, "formation_energy_from_the_elements_in_mid_gap": {"VASP_eV": 1.96, "dft_eV": 1.95, "difference_as_percent": -0.5}, "search_by_charge": {"+1": "It found no state more than 0.05 eV lower.", "0": "It found no state more than 0.05 eV lower.", "−1": "It found no state more than 0.05 eV lower.", "−3": "It found no state more than 0.05 eV lower."}}, "g0w0": {"method": "Our DFT code ran G₀W₀ from r²SCAN, without spin–orbit coupling, on the host's own cell, with a k-mesh of 4×4×3, and on the defect's closed shells, with the supercell's 60 sites and one k-point. A closed shell's quasiparticle gives the level with the atoms held, and our own code corrects that for the cell's size, taking its charge as a point. VASP's energy of the relaxation that follows is added where an electron leaves, and subtracted where one arrives. A level that takes several electrons at once is the mean of its steps. These levels weren't converged in the cell's size or checked against measurements, and a d or f level can depend strongly on the functional from which G₀W₀ starts.", "host's_gap_eV": 6.01, "levels": {"(+1/0)": {"r²SCAN's_level_as_percent_of_HSE06's_gap": 74, "G₀W₀'s_level_above_its_valence_band_eV": 4.21, "as_percent_of_its_gap": 70, "steps": [{"from_charge": 1, "to_charge": 0, "G₀W₀'s_level_with_the_atoms_held_eV": 5.15, "r²SCAN's_relaxation_energy_eV": 0.88, "change_in_a_larger_supercell_eV": -0.06}]}}}}, "HSE06": {"method": {"name": "HSE06 supercell at one k-point, with the atoms relaxed from where r²SCAN left them after a search in PBEsol, and corrected for its size, with r²SCAN's changes of energy in a larger supercell of 144 atoms", "program": "Our DFT code, after the semilocal runs in VASP 6.6.1, with our own scripts for the search, the relaxations and the size correction", "known_error": "As it's run here, against 33 measured levels of 4d and 5d metals on a site (21 in Si or Ge), this method was 0.12 eV off on average, or 10% of the gap (32% at worst), and mostly too high, where guessing mid-gap is 26% off. Any that it didn't find in the gap (6) count as at its edge. That passed our mark. As it's run here, 19 levels of single donors were 0.10 eV from measured ones on average, or 32% of their mean depth. It gave no value for 1 more, which may be the harder ones. The tests of the method as it's run here weren't blind: the calculation, and our rules for which values count, were refined after results on those cases had been seen, though nothing was fitted to them. With an earlier build of VASP, no larger supercell and the atoms held, a blind test missed our pass mark on 20 donors, whose depths were 0.13 eV from measured ones on average (59% of the mean depth)."}, "values": {"host_band_gap_eV": 5.71, "stable_charges": null, "transition_levels": [{"charges": "+1/0", "above_valence_band_eV": 4.12, "below_conduction_band_eV": 1.59}, {"charges": "0/-1", "above_valence_band_eV": 4.61, "below_conduction_band_eV": 1.09}, {"charges": "-1/-3", "above_valence_band_eV": null, "below_conduction_band_eV": null}], "capture_of_a_carrier": {"charge_before": 0, "captures": "hole", "zero_phonon_line_eV": 4.12, "relaxation_energy_eV": 1.16, "mean_phonon_energy_meV": 72, "huang_rhys_factor": 16.2, "classical_barrier_to_nonradiative_capture_eV": 1.88, "emission_peak_if_radiative_eV": 2.96, "emission_width_at_300_K_eV": 0.73}}}, "DD-RSH-CAM": {"method": {"name": "DD-RSH-CAM supercell at one k-point, with the atoms relaxed from where r²SCAN left them after a search in PBEsol, and corrected for its size, with r²SCAN's changes of energy in a larger supercell of 144 atoms", "program": "Our DFT code, after the semilocal runs in VASP 6.6.1, with our own scripts for the search, the relaxations and the size correction", "known_error": "As it's run here, against 31 measured levels of 4d and 5d metals on a site (21 in Si or Ge), this method was 0.17 eV off on average, or 13% of the gap (32% at worst), and mostly too high, where guessing mid-gap is 25% off. Any that it didn't find in the gap (6) count as at its edge. That passed our mark. It gave no value for 2 more. As it's run here, 20 levels of single donors were 0.15 eV from measured ones on average, or 50% of their mean depth, and mostly too deep. The tests of the method as it's run here weren't blind: the calculation, and our rules for which values count, were refined after results on those cases had been seen, though nothing was fitted to them. With an earlier build of VASP, no larger supercell and the atoms held, a blind test missed our pass mark on 17 donors, whose depths were 0.19 eV from measured ones on average (79% of the mean depth)."}, "values": {"host_band_gap_eV": 6.64, "stable_charges": null, "transition_levels": [{"charges": "+1/0", "above_valence_band_eV": 4.63, "below_conduction_band_eV": 2.01}, {"charges": "0/-1", "above_valence_band_eV": 5.09, "below_conduction_band_eV": 1.55}, {"charges": "-1/-3", "above_valence_band_eV": null, "below_conduction_band_eV": null}], "capture_of_a_carrier": {"charge_before": 0, "captures": "hole", "zero_phonon_line_eV": 4.63, "relaxation_energy_eV": 1.26, "mean_phonon_energy_meV": 73, "huang_rhys_factor": 17.2, "classical_barrier_to_nonradiative_capture_eV": 2.25, "emission_peak_if_radiative_eV": 3.37, "emission_width_at_300_K_eV": 0.76}}}}, "agreement": "This defect has no settled list of stable charges in r²SCAN, HSE06 or DD-RSH-CAM, so the functionals aren't compared on those, or on whether it has donor or acceptor levels. Of the levels that can be compared, (+1/0) differs most: r²SCAN, HSE06 and DD-RSH-CAM put it 74%, 72% and 70% of the way up their gaps, and differ by 4% of the gap. Levels that aren't settled in r²SCAN, HSE06 and DD-RSH-CAM are left out of this comparison, and may differ more. These results aren't independent: the hybrids start from r²SCAN's structures and spins, or from each other's, and try no other charge, and r²SCAN takes HSE06's band edges.", "formation_energy_from_the_elements_in_mid_gap": {"about": "The guest comes from its element at 0 K, and any atom that it replaces returns to its own, so no compound limits their chemical potentials. The Fermi level is in the middle of HSE06's gap, and each method has its own lowest charge there. The elements have r²SCAN's structures and magnetic orders in each method, but for weak moments and moves worth under 0.05 eV, and any change that r²SCAN found in a larger supercell is added in each. Unless it's noted otherwise, the r²SCAN and rev-vdW-DF2 values are VASP's, shifted by our DFT code's difference from it on single points in r²SCAN. The HSE06 value comes from the same code and supercells as its levels, with no dispersion forces. The rev-vdW-DF2 value comes from single points in VASP on r²SCAN's structures and spins, at each charge within 0.5 eV of the lowest in r²SCAN. HSE06's and rev-vdW-DF2's formation energies haven't been checked against measurements. HSE06's value rests on elemental Nb and Zr, and a hybrid is poorly suited to a metal with partly filled d bands.", "r²SCAN": {"program": "VASP, shifted towards our DFT code", "charge": 1, "energy_eV": 1.95}, "HSE06": {"program": "our DFT code", "charge": 1, "energy_eV": 1.99, "by_charge_with_fermi_level_at_valence_band_top_eV": {"+1": -0.87, "0": 3.25, "−1": 7.87}}, "rev-vdW-DF2": {"program": "VASP, shifted towards our DFT code", "charge": 1, "energy_eV": 1.98}, "agreement": {"on_the_sign": "they agree", "spread_eV": 0.04, "spread_as_percent_of_the_mean_size": 2}}, "explaining_quantities": {"about": "These are for the first supercell, and the charges that came out stable, except those whose energy is only an estimate. Each functional relaxes from the last one's structure, and stops once it's predicted to gain under 8 meV more (16 in r²SCAN, after its first step), so distances may be a few hundredths of an Å off its own minimum, or still the last one's. One k-point can split bonds that should be equal, by as much as 6% for a soft centre in a narrow gap, and so a splitting of that size doesn't show a real distortion. A guest's move off its site may be false too. Orbitals are Kohn–Sham ones at the supercell's one k-point, which misses the band edges, and count from that functional's own valence-band top with no correction for the cell's charge, so they aren't transition levels. The nearest atoms needn't all be bonded.", "host_band_edges_on_r²SCAN's_structure_with_the_mean_potentials_aligned": {"r²SCAN": {"valence_band_top_eV": 0.0, "conduction_band_bottom_eV": 4.59}, "HSE06": {"valence_band_top_eV": -0.72, "conduction_band_bottom_eV": 4.99}}, "host_static_permittivity_in_r²SCAN_principal_values": [18.0, 76.2, 76.2], "r²SCAN": {"moments_and_shares": "within VASP's atomic spheres", "nearest_atoms_of_the_replaced_atom_Å": {"O": [2.08, 2.08, 2.08, 2.08, 2.39, 2.39, 2.39, 2.39]}, "by_charge": {"+1": {"is_settled": false, "no_atom_moved_in_this_functional": true, "nearest_atoms_Å": {"O": [1.93, 1.93, 1.93, 1.93, 2.47, 2.47, 2.47, 2.47]}, "guest_off_its_site_Å": 0.0, "largest_move_of_a_host_atom_Å": 0.15, "the_cell's_moment_μB": 0, "highest_filled_orbital": {"eV": -0.07, "percent_on_the_guest": 0}, "lowest_empty_orbital": {"eV": 3.88, "percent_on_the_guest": 76}}, "0": {"is_settled": false, "no_atom_moved_in_this_functional": true, "nearest_atoms_Å": {"O": [2.01, 2.01, 2.01, 2.02, 2.43, 2.44, 2.44, 2.44]}, "guest_off_its_site_Å": 0.0, "largest_move_of_a_host_atom_Å": 0.1, "the_cell's_moment_μB": 1, "moment_on_the_guest_μB": 0.77, "highest_filled_orbital": {"eV": 3.41, "percent_on_the_guest": 79}, "lowest_empty_orbital": {"eV": 4.19, "percent_on_the_guest": 70}}, "-1": {"is_settled": false, "nearest_atoms_Å": {"O": [2.13, 2.13, 2.13, 2.13, 2.43, 2.43, 2.43, 2.43]}, "guest_off_its_site_Å": 0.0, "largest_move_of_a_host_atom_Å": 0.07, "the_cell's_moment_μB": 2, "moment_on_the_guest_μB": 1.5, "highest_filled_orbital": {"eV": 3.69, "percent_on_the_guest": 80}, "lowest_empty_orbital": {"eV": 4.71, "percent_on_the_guest": 1}}, "-3": {"is_settled": false, "nearest_atoms_Å": {"O": [2.11, 2.12, 2.13, 2.27, 2.34, 2.47, 2.5], "Zr": [2.78]}, "guest_off_its_site_Å": 0.45, "largest_move_of_a_host_atom_Å": 0.51, "the_cell's_moment_μB": 0, "highest_filled_orbital": {"eV": 3.37, "percent_on_the_guest": 54}, "lowest_empty_orbital": {"eV": 4.74, "percent_on_the_guest": 2}}}}, "HSE06": {"moments_and_shares": "Hirshfeld's and Voronoi's, in our DFT code", "nearest_atoms_of_the_replaced_atom_Å": {"O": [2.07, 2.07, 2.07, 2.07, 2.4, 2.4, 2.4, 2.4]}, "by_charge": {"+1": {"is_settled": false, "nearest_atoms_Å": {"O": [1.91, 1.91, 1.91, 1.91, 2.48, 2.48, 2.48, 2.48]}, "guest_off_its_site_Å": 0.0, "largest_move_of_a_host_atom_Å": 0.16, "the_cell's_moment_μB": 0, "highest_filled_orbital": {"eV": -0.07, "percent_on_the_guest": 0}, "lowest_empty_orbital": {"eV": 5.17, "percent_on_the_guest": 61}}, "0": {"is_settled": false, "nearest_atoms_Å": {"O": [2.01, 2.01, 2.01, 2.01, 2.45, 2.45, 2.46, 2.46]}, "guest_off_its_site_Å": 0.0, "largest_move_of_a_host_atom_Å": 0.1, "the_cell's_moment_μB": 1, "moment_on_the_guest_μB": 0.79, "highest_filled_orbital": {"eV": 3.23, "percent_on_the_guest": 67}, "lowest_empty_orbital": {"eV": 5.38, "percent_on_the_guest": 54}}, "-1": {"is_settled": false, "nearest_atoms_Å": {"O": [2.14, 2.14, 2.14, 2.14, 2.42, 2.42, 2.42, 2.42]}, "guest_off_its_site_Å": 0.0, "largest_move_of_a_host_atom_Å": 0.09, "the_cell's_moment_μB": 2, "moment_on_the_guest_μB": 1.59, "highest_filled_orbital": {"eV": 3.67, "percent_on_the_guest": 70}, "lowest_empty_orbital": {"eV": 5.85, "percent_on_the_guest": 1}}, "-3": {"is_settled": false, "nearest_atoms_Å": {"O": [2.11, 2.12, 2.13, 2.25, 2.36, 2.48, 2.52], "Zr": [2.75]}, "guest_off_its_site_Å": 0.47, "largest_move_of_a_host_atom_Å": 0.5, "the_cell's_moment_μB": 0, "highest_filled_orbital": {"eV": 3.63, "percent_on_the_guest": 44}, "lowest_empty_orbital": {"eV": 5.88, "percent_on_the_guest": 2}}}}, "DD-RSH-CAM": {"moments_and_shares": "Hirshfeld's and Voronoi's, in our DFT code", "nearest_atoms_of_the_replaced_atom_Å": {"O": [2.06, 2.06, 2.06, 2.06, 2.41, 2.41, 2.41, 2.41]}, "by_charge": {"+1": {"is_settled": false, "nearest_atoms_Å": {"O": [1.9, 1.9, 1.9, 1.9, 2.49, 2.49, 2.49, 2.5]}, "guest_off_its_site_Å": 0.0, "largest_move_of_a_host_atom_Å": 0.17, "the_cell's_moment_μB": 0, "highest_filled_orbital": {"eV": -0.08, "percent_on_the_guest": 0}, "lowest_empty_orbital": {"eV": 6.11, "percent_on_the_guest": 61}}, "0": {"is_settled": false, "nearest_atoms_Å": {"O": [2.0, 2.01, 2.01, 2.01, 2.46, 2.47, 2.47, 2.47]}, "guest_off_its_site_Å": 0.0, "largest_move_of_a_host_atom_Å": 0.1, "the_cell's_moment_μB": 1, "moment_on_the_guest_μB": 0.8, "highest_filled_orbital": {"eV": 3.23, "percent_on_the_guest": 67}, "lowest_empty_orbital": {"eV": 6.3, "percent_on_the_guest": 53}}, "-1": {"is_settled": false, "nearest_atoms_Å": {"O": [2.14, 2.14, 2.14, 2.14, 2.43, 2.43, 2.43, 2.43]}, "guest_off_its_site_Å": 0.0, "largest_move_of_a_host_atom_Å": 0.1, "the_cell's_moment_μB": 2, "moment_on_the_guest_μB": 1.61, "highest_filled_orbital": {"eV": 3.6, "percent_on_the_guest": 71}, "lowest_empty_orbital": {"eV": 6.78, "percent_on_the_guest": 1}}, "-3": {"is_settled": false, "nearest_atoms_Å": {"O": [2.11, 2.12, 2.13, 2.25, 2.38, 2.48, 2.55], "Zr": [2.73]}, "guest_off_its_site_Å": 0.48, "largest_move_of_a_host_atom_Å": 0.49, "the_cell's_moment_μB": 0, "highest_filled_orbital": {"eV": 3.93, "percent_on_the_guest": 39}, "lowest_empty_orbital": {"eV": 6.8, "percent_on_the_guest": 2}}}}}, "structure": {"host": {"relaxed_in": "r²SCAN", "relaxed_by": "our DFT code", "origin_choice": 2, "cell": {"a": 3.601, "c": 5.227}, "sites": [["Zr", "2a", 0.75, 0.25, 0.75], ["O", "4d", 0.25, 0.25, 0.0532]], "starting_structure": "a calculated one from the Materials Project"}, "defect_in_r²SCAN": {"supercell_vectors_Å": [[3.601, 7.202, -5.227], [3.601, 7.202, 5.227], [7.202, -3.601, -5.227]], "the_16_nearest_atoms_from_the_guest_by_charge_Å": {"+1, not settled": [["O", 1.68, 0.0, -0.95], ["O", 0.0, 1.68, 0.95], ["O", 0.0, -1.68, 0.95], ["O", -1.68, 0.0, -0.94], ["O", 1.87, 0.0, 1.61], ["O", 0.0, -1.87, -1.61], ["O", -1.87, 0.0, 1.61], ["O", 0.0, 1.87, -1.61], ["Zr", 3.61, 0.01, 0.03], ["Zr", -0.01, 3.61, -0.03], ["Zr", 0.01, -3.61, -0.03], ["Zr", -3.61, -0.01, 0.03], ["Zr", 1.82, 1.79, 2.63], ["Zr", 1.79, -1.82, -2.63], ["Zr", -1.83, -1.8, 2.63], ["Zr", -1.8, 1.82, -2.63]], "0, not settled": [["O", 0.08, 1.74, 1.0], ["O", -1.74, -0.08, -1.01], ["O", 1.74, 0.08, -1.01], ["O", -0.08, -1.75, 1.01], ["O", -0.02, 1.86, -1.57], ["O", 1.86, -0.03, 1.58], ["O", 0.02, -1.87, -1.57], ["O", -1.86, 0.02, 1.58], ["Zr", -3.58, -0.01, 0.01], ["Zr", 3.58, 0.0, 0.01], ["Zr", -0.01, -3.59, 0.0], ["Zr", 0.01, 3.59, -0.01], ["Zr", 1.79, 1.79, -2.6], ["Zr", -1.79, -1.8, 2.6], ["Zr", 1.79, 1.79, 2.6], ["Zr", -1.79, -1.8, -2.6]], "-1, not settled": [["O", 0.0, 1.82, 1.1], ["O", 0.0, -1.82, 1.1], ["O", -1.82, 0.0, -1.1], ["O", 1.82, 0.0, -1.1], ["O", -1.86, 0.0, 1.56], ["O", 1.86, 0.0, 1.56], ["O", 0.0, 1.86, -1.56], ["O", 0.0, -1.86, -1.56], ["Zr", -3.57, 0.01, -0.02], ["Zr", 3.57, -0.01, -0.02], ["Zr", -0.01, -3.57, 0.02], ["Zr", 0.01, 3.57, 0.02], ["Zr", 1.78, -1.79, 2.59], ["Zr", -1.78, 1.79, 2.59], ["Zr", 1.79, 1.78, -2.59], ["Zr", -1.79, -1.78, -2.59]], "-3, not settled": [["O", 0.28, 1.95, 0.75], ["O", -1.48, 0.29, -1.49], ["O", 0.56, -1.88, 0.84], ["O", -1.9, 0.52, 1.11], ["O", 1.87, 0.18, -1.39], ["O", 2.15, 0.08, 1.21], ["O", 0.2, -1.7, -1.81], ["Zr", -1.37, -1.39, 1.99], ["O", 0.17, 2.26, -2.02], ["Zr", -3.27, 0.25, -0.46], ["Zr", 0.13, -3.43, -0.43], ["Zr", -1.44, 2.04, 2.4], ["Zr", 1.95, -1.65, 2.4], ["Zr", 2.08, 1.9, 2.2], ["Zr", -1.55, -1.63, -2.89], ["Zr", 3.68, 0.17, -0.44]]}}}, "notes": {"on all the methods": ["Charges from +1 to −3 were calculated, in a supercell of 60 atoms whose images lie 9.6 Å apart. There, at one mean-value k-point, away from Γ, VASP relaxed 66 defect structures with PBEsol, and then, with r²SCAN, the best at each charge that the defect held. A relaxation stops, often at its first step in the second functional, once it is predicted to gain under 4 meV more in the first or 8 meV in the second (16 after its first step), and that gain is counted. One that runs out of steps may have up to 50 meV left. The size correction (after Kumagai and Oba) uses a static permittivity of 18 to 76 by axis. Of the structures in PBEsol, 36 began from random distortions, at charges of +1, 0, −1, −2 and −3, and 14 of these came to no usable end. Where PBEsol left other forms near the best there, the lowest few were relaxed in r²SCAN too. Last, seven in PBEsol began from the best structure of a nearby charge. That stage found no clearly lower state that is counted. Since the first supercell's size can decide between close structures, two more of them, at a charge of −3, were relaxed in r²SCAN in a larger one too. No clearly lower state came of that.", "Only the nearest neighbours are listed, so longer bonds may be left out.", "Every value leaves out spin–orbit coupling, which in r²SCAN hardly changes the host's gap.", "The host was relaxed with its symmetry kept. On a coarser k-mesh that both codes took, VASP's gap with the supercell's PAW files differs from our DFT code's in HSE06 by +0.002 eV (+0.0%), and in DD-RSH-CAM by +0.007 eV (+0.1%).", "DD-RSH-CAM's share of exact exchange comes from the electronic permittivity in r²SCAN, and wasn't made self-consistent. Fitted to the screening in the random-phase approximation on r²SCAN's bands, its inverse range is 1.49 Å⁻¹.", "The search can still miss a lower structure. In 91 settled defects of a random sample, twelve further random starting structures at each charge that they held lowered the least energy at some Fermi level by over 0.1 eV in 11, in r²SCAN's first supercell. The median of those falls was 0.4 eV (17% of the gap), and the largest 1.9 eV. Counting unstable charges too, 27 of 424 states fell by over 0.1 eV. This record's values include no such further random structures.", "To scale any error here, 0.1 eV is 1.8% of this crystal's gap in HSE06. The tests and other runs of ours that the methods' notes cite mostly used earlier builds of the programs."], "on r²SCAN": ["Aligned by the mean electrostatic potential, HSE06's valence-band top lies 0.72 eV below r²SCAN's, and its conduction-band bottom 0.40 eV above r²SCAN's, whose gap is 4.59 eV with the supercell's settings. Unless it is said below, a deep level stays put while those edges move, so its depth changes by that edge's shift.", "With r²SCAN, VASP also relaxed the states that are stable or nearly so in a larger supercell, of 144 atoms whose images lie 12.7 Å apart, and corrected them likewise. That changed their energies by +0.05 eV at +1, 0.00 eV at 0, +0.06 eV at −1, +0.21 eV at −2 and +0.07 eV at −3. The results include those changes, while the structures and the relaxation that follows a capture are the first cell's. Any other charge takes the change of the nearest one that was repeated. Counting from the valence-band top, the first cell alone gave (+1/0) at 4.30 eV; (0/−1) at 4.60 eV; (−1/−3) at 5.46 eV. Not all of that is settled.", "At a charge of +1, it has 8 O at 1.93 to 2.47 Å, where Zr had 8 O at 2.07 to 2.40 Å. At a charge of 0, with one unpaired electron and 90% of the atoms' spin on one Nb, it has 8 O at 2.01 to 2.44 Å, where Zr had 8 O at 2.07 to 2.40 Å. At a charge of −1, with two unpaired electrons and 89% of the atoms' spin on one Nb, it has 8 O at 2.13 to 2.43 Å, where Zr had 8 O at 2.07 to 2.40 Å. At a charge of −3, it has 7 O at 2.11 to 2.50 Å, where Zr had 8 O at 2.07 to 2.40 Å (of which 1 O is now 3.04 Å away), and lies 0.4 Å off the site.", "At a charge of 0 the defect can capture a hole from the valence-band top, which frees 4.24 eV. The atoms then move, by 1.9 amu^½ Å in mass-weighted distance, and give 0.96 eV to phonons, so the emission peaks at 3.28 eV. Of that relaxation, 0.40 eV is the correction for the cell's size, mostly for the ions' polarisation beyond it. The motion and its forces are only those within the cell. By the forces that set off that motion, the phonons' mean energy is 70 meV, and so the Huang–Rhys factor is 14. That makes the band 0.61 eV wide at half its height in the cold, and 0.65 eV at 300 K. The two states' parabolas cross 2.8 eV up, which is the classical barrier to capture without light. Any error in HSE06's gap passes into these energies. Stiff modes rule the phonons' mean energy, so the Huang–Rhys factor is a lower bound. This isn't the light of a transition within Nb's own d or f shells, which wasn't calculated. The hole is taken from its band's edge, though by this method it first traps itself in this crystal, by 0.48 eV, which would lower the zero-phonon line by as much. In our tests of an earlier version of this method in GaN, emission peaks were 0.15 to 0.9 eV too low, or 4 to 26% of its gap.", "At a charge of −3 at least one starting structure didn't settle, or moved atoms too far out for this cell, and is left out. Where Nb has a partly filled d or f shell, its levels are less sure, since r²SCAN misplaces such a shell. At a charge of −3 the search's last stage found a form 0.3 eV lower in PBEsol. It isn't counted, since it moved atoms too far out for this cell, may have distorted the crystal as a whole, or didn't settle in r²SCAN, so such a state isn't ruled out, and the energy and levels at that charge may be off by as much.", "At a charge of −3 a lower form was found that couldn't be counted, so its energy and levels aren't settled.", "These numbers aren't settled, and are only for information. The charges that came out stable are +1, 0, −1 and −3. With the Fermi level at the valence-band top, the formation energy came out at 16.14 eV at a charge of −3. Counted from the valence-band top, the runs put the level (−1/−3) at 5.46 eV.", "O₂ is taken as no richer than at 1000 K and 1 bar, and all else is at 0 K. With the Fermi level less than 3.68 eV above the valence-band top, or less than 0.50 eV below the conduction-band bottom, its energy is below zero, so it would form until it had pushed the Fermi level back.", "HSE06 often makes so wide a gap too narrow, by a few tenths of an eV or, in the widest, by over 2 eV, so levels may lie further from one edge or both than is given, and one just inside the true gap may be missed. The edges' error also passes into the formation energies of charged states, and of those with a shallow or localised carrier.", "The chemical potentials rest on energies at 0 K in r²SCAN, by our DFT code, of the elements, the host and any competing phases, each relaxed within its symmetry and searched for lower magnetic states in small cells. Those phases were picked from lists of known and predicted crystals by earlier calculations and learned potentials' estimates, so one may have been missed. Unmeasured cells that seem to be only the host with a little of the guest weren't counted.", "The formation energy depends only on the difference between the two chemical potentials, and other pairs may give the same."], "on HSE06": ["Our DFT code then relaxed the perfect cell and five of the defect's structures in HSE06, on the same lattice. The perfect cell's atoms moved by up to 0.02 Å, which gained 0.02 eV, and the defect's structures were given the same moves beforehand. The valence-band top and the gap of 5.71 eV are HSE06's by our DFT code for the crystal's own cell, whose atoms were relaxed likewise, but on a k-mesh and with its symmetry kept. That hardly changed the gap.", "The study in r²SCAN has these doubts. At a charge of −3 a lower form was found that couldn't be counted, so its energy and levels aren't settled. The hybrid started only from its structures, so a level beside a charge of −3 isn't settled here either.", "At each structure's end our DFT code searched for a lower electronic state, with the net spin free. The atoms were held in that search, so it can miss a state that is lower only once they have moved. For the states that count it found none more than 0.03 eV lower.", "With r²SCAN, VASP also relaxed the states that are stable or nearly so in a larger supercell, of 144 atoms whose images lie 12.7 Å apart, and corrected them likewise. That changed their energies by +0.05 eV at +1, 0.00 eV at 0, +0.06 eV at −1, +0.21 eV at −2 and +0.07 eV at −3. HSE06 wasn't run in that cell, and its energies at those charges are given the same changes. Any other charge takes the change of the nearest one that was repeated.", "As the Fermi level rises through the gap, the defect's charge seems to go from +1 to 0, then −1, then −3. (+1/0) lies 4.12 eV above the valence-band top and 1.59 eV below the conduction-band bottom. (0/−1) lies 4.61 eV above the valence-band top and 1.09 eV below the conduction-band bottom. (−1/−3) isn't settled, and came out 5.49 eV above the valence-band top and 0.22 eV below the conduction-band bottom. It takes more than one electron at once (negative U), and there the charge −2 lies 0.27 eV higher.", "Counting from the valence-band top, the study from r²SCAN's energies, in the same gap, has (+1/0) at 4.24 eV; (0/−1) at 4.65 eV; (−1/−3) at 5.47 eV. Not all of that study's levels are settled.", "At a charge of +1, it has 8 O at 1.91 to 2.48 Å, where Zr had 8 O at 2.07 to 2.41 Å. At a charge of 0, with one unpaired electron and 80% of the atoms' spin on one Nb, it has 8 O at 2.01 to 2.46 Å, where Zr had 8 O at 2.07 to 2.41 Å. At a charge of −1, with two unpaired electrons and 80% of the atoms' spin on one Nb, it has 8 O at 2.14 to 2.42 Å, where Zr had 8 O at 2.07 to 2.41 Å. At a charge of −3, it has 7 O at 2.11 to 2.52 Å, where Zr had 8 O at 2.07 to 2.41 Å (of which 1 O is now 3.06 Å away), and lies 0.5 Å off the site.", "The defect's own relaxation in HSE06 gained 0.01 eV at +1, 0.01 eV at 0, 0.02 eV at −1, 0.05 eV at −2 and 0.03 eV at −3.", "At a charge of 0 the defect can capture a hole from the valence-band top, which frees 4.12 eV. The atoms then move, by 2.0 amu^½ Å in mass-weighted distance, and give 1.16 eV to phonons, so the emission peaks at 2.96 eV. Of that relaxation, 0.43 eV is the correction for the cell's size, mostly for the ions' polarisation beyond it. The motion and its forces are only those within the cell. By the forces that set off that motion, the phonons' mean energy is 72 meV, and so the Huang–Rhys factor is 16. That makes the band 0.68 eV wide at half its height in the cold, and 0.73 eV at 300 K. The two states' parabolas cross 1.9 eV up, which is the classical barrier to capture without light. Any error in HSE06's gap passes into these energies. Stiff modes rule the phonons' mean energy, so the Huang–Rhys factor is a lower bound. This isn't the light of a transition within Nb's own d or f shells, which wasn't calculated. This hybrid's light, as it's calculated here, wasn't checked against measurement.", "At a charge of −3 at least one starting structure didn't settle, or moved atoms too far out for this cell, and is left out. Where Nb has a partly filled d or f shell, its levels are less sure, since its starting structures and spins come from semilocal functionals, and a hybrid too can misplace such a shell. At a charge of −3 the search's last stage found a form 0.3 eV lower in PBEsol. It isn't counted, since it moved atoms too far out for this cell, may have distorted the crystal as a whole, or didn't settle in r²SCAN, so such a state isn't ruled out, and the energy and levels at that charge may be off by as much. That near the conduction-band bottom, and at so high a charge, (−1/−3) may not lie in the gap at all, given the error of the correction for the cell's size.", "HSE06 often makes so wide a gap too narrow, by a few tenths of an eV or, in the widest, by over 2 eV, so levels may lie further from one edge or both than is given, and one just inside the true gap may be missed."], "on DD-RSH-CAM": ["Our DFT code then relaxed the perfect cell and five of the defect's structures in DD-RSH-CAM, on the same lattice. The perfect cell's atoms moved by up to 0.03 Å, which gained 0.08 eV, and the defect's structures were given the same moves beforehand. The valence-band top and the gap of 6.64 eV are DD-RSH-CAM's by our DFT code for the crystal's own cell, whose atoms were relaxed likewise, but on a k-mesh and with its symmetry kept. That widened the gap by 0.03 eV. DD-RSH-CAM's share of exact exchange falls from 100% at short range to 20% at long range, which is the inverse of the crystal's electronic permittivity, and is half way between at 0.3 Å. Where a band edge is made of d levels whose shell isn't full, DD-RSH-CAM's gap can be far too wide: by 1 to 3 eV in the monoxides from MnO to NiO (Liu et al., 2020, J. Phys.: Condens. Matter 32, 015502). In our tests it is 0.7 eV too wide in TiO₂, whose shell is empty, and in LiCoO₂, whose cobalt has no moment, it is 6.5 eV where HSE06 gives 4.2.", "The study in r²SCAN has these doubts. At a charge of −3 a lower form was found that couldn't be counted, so its energy and levels aren't settled. The hybrid started only from its structures, so a level beside a charge of −3 isn't settled here either.", "At each structure's end our DFT code searched for a lower electronic state, with the net spin free. The atoms were held in that search, so it can miss a state that is lower only once they have moved. For the states that count it found none more than 0.03 eV lower.", "With r²SCAN, VASP also relaxed the states that are stable or nearly so in a larger supercell, of 144 atoms whose images lie 12.7 Å apart, and corrected them likewise. That changed their energies by +0.05 eV at +1, 0.00 eV at 0, +0.06 eV at −1, +0.21 eV at −2 and +0.07 eV at −3. DD-RSH-CAM wasn't run in that cell, and its energies at those charges are given the same changes. Any other charge takes the change of the nearest one that was repeated.", "As the Fermi level rises through the gap, the defect's charge seems to go from +1 to 0, then −1, then −3. (+1/0) lies 4.63 eV above the valence-band top and 2.01 eV below the conduction-band bottom. (0/−1) lies 5.09 eV above the valence-band top and 1.55 eV below the conduction-band bottom. (−1/−3) isn't settled, and came out 6.20 eV above the valence-band top and 0.44 eV below the conduction-band bottom. It takes more than one electron at once (negative U), and there the charge −2 lies 0.23 eV higher.", "Counting from the valence-band top, the study from r²SCAN's energies, in HSE06's gap of 5.7 eV, has (+1/0) at 4.24 eV; (0/−1) at 4.65 eV; (−1/−3) at 5.47 eV. That puts (+1/0) 1.47 eV, (0/−1) 1.05 eV and (−1/−3) 0.24 eV below HSE06's conduction-band bottom. Not all of that study's levels are settled.", "At a charge of +1, it has 8 O at 1.90 to 2.50 Å, where Zr had 8 O at 2.06 to 2.42 Å. At a charge of 0, with one unpaired electron and 81% of the atoms' spin on one Nb, it has 8 O at 2.00 to 2.47 Å, where Zr had 8 O at 2.06 to 2.42 Å. At a charge of −1, with two unpaired electrons and 81% of the atoms' spin on one Nb, it has 8 O at 2.14 to 2.43 Å, where Zr had 8 O at 2.06 to 2.42 Å. At a charge of −3, it has 7 O at 2.11 to 2.55 Å, where Zr had 8 O at 2.06 to 2.42 Å (of which 1 O is now 3.08 Å away), and lies 0.5 Å off the site.", "The defect's own relaxation in DD-RSH-CAM gained 0.02 eV at +1, 0.01 eV at 0, 0.03 eV at −1, 0.17 eV at −2 and 0.07 eV at −3.", "At a charge of 0 the defect can capture a hole from the valence-band top, which frees 4.63 eV. The atoms then move, by 2.1 amu^½ Å in mass-weighted distance, and give 1.26 eV to phonons, so the emission peaks at 3.37 eV. Of that relaxation, 0.45 eV is the correction for the cell's size, mostly for the ions' polarisation beyond it. The motion and its forces are only those within the cell. By the forces that set off that motion, the phonons' mean energy is 73 meV, and so the Huang–Rhys factor is 17. That makes the band 0.71 eV wide at half its height in the cold, and 0.76 eV at 300 K. The two states' parabolas cross 2.2 eV up, which is the classical barrier to capture without light. Any error in DD-RSH-CAM's gap passes into these energies. Stiff modes rule the phonons' mean energy, so the Huang–Rhys factor is a lower bound. This isn't the light of a transition within Nb's own d or f shells, which wasn't calculated. This hybrid's light, as it's calculated here, wasn't checked against measurement.", "At a charge of −3 at least one starting structure didn't settle, or moved atoms too far out for this cell, and is left out. Where Nb has a partly filled d or f shell, its levels are less sure, since its starting structures and spins come from semilocal functionals, and a hybrid too can misplace such a shell. At a charge of −3 the search's last stage found a form 0.3 eV lower in PBEsol. It isn't counted, since it moved atoms too far out for this cell, may have distorted the crystal as a whole, or didn't settle in r²SCAN, so such a state isn't ruled out, and the energy and levels at that charge may be off by as much."]}, "run_times": ["HSE06 single point, with a search for lower states, in our DFT code (60 atoms): 186 s on 8 vCPUs (AMD EPYC).", "HSE06 relaxation, with a search for lower states, in our DFT code, 6 runs (60 atoms): 112 to 668 s each on 8 vCPUs (AMD EPYC, Intel Xeon).", "HSE06 band edges of the host in our DFT code (6 atoms): 7 s on 16 vCPUs (AMD EPYC).", "HSE06 relaxation of the host's own cell in our DFT code (6 atoms): 18 s on 8 vCPUs (AMD EPYC).", "HSE06 band edges of the host in our DFT code (6 atoms): 16 s on 8 vCPUs (AMD EPYC).", "DD-RSH-CAM single point, with a search for lower states, in our DFT code (60 atoms): 276 s on 8 vCPUs (AMD EPYC).", "DD-RSH-CAM relaxation, with a search for lower states, in our DFT code, 6 runs (60 atoms): 160 to 1,723 s each on 8 vCPUs (AMD EPYC, Intel Xeon).", "DD-RSH-CAM band edges of the host in our DFT code (6 atoms): 8 s on 16 vCPUs (AMD EPYC).", "DD-RSH-CAM relaxation of the host's own cell in our DFT code (6 atoms): 31 s on 8 vCPUs (Intel Xeon).", "DD-RSH-CAM band edges of the host in our DFT code (6 atoms): 13 s on 8 vCPUs (AMD EPYC).", "HSE06 single point, with a search for lower states, in our DFT code (60 atoms): 9 s on one H200.", "DD-RSH-CAM single point, with a search for lower states, in our DFT code (60 atoms): 11 s on one H200.", "HSE06 single point of a reference in our DFT code, 2 runs (1 to 2 atoms): 20 to 41 s each on 8 vCPUs (AMD EPYC).", "r²SCAN single point, with a search for lower states, in our DFT code, 5 runs (60 atoms): 22 to 96 s each on 8 vCPUs (AMD EPYC, Intel Xeon).", "r²SCAN single point of a reference in our DFT code, 2 runs (1 to 2 atoms): 5 to 8 s each on 8 vCPUs (AMD EPYC).", "G₀W₀ of the host in our DFT code (6 atoms): 6 s on 16 vCPUs (AMD EPYC).", "G₀W₀ of a doped supercell in our DFT code (60 atoms): 42 s on 16 vCPUs (AMD EPYC)."]}